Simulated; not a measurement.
{"title": "HF breaking the Si–Si back bond of (*Si)₂(*SiH)Si(OH), with a second HF as the proton's relay, on Si(100)-(2×1), with one OH and one H on each dimer, and every OH on the same side of the row", "sort": "cleavage of a back bond", "process": "chemical etching, by neutral molecules or atoms in a vacuum, with no ions, light or solvent", "equation": "(*Si)₂(*SiH)Si(OH) + HF(g) + HF(g) → (*Si)(*SiH)SiF(OH) + *SiH + HF(g)", "notation": "A star marks an atom that is bound to the rest of the solid, a dot a dangling bond, and (g) one molecule or atom in the gas.", "surface": "Si(100)-(2×1), with one OH and one H on each dimer, and every OH on the same side of the row.", "molecules": ["HF, hydrogen fluoride"], "series": [{"series": "A molecule breaks one of a surface atom's bonds (the etchant: HF; the surface: Si(100)-(2×1), with one OH and one H on each dimer, and every OH on the same side of the row; the site: 1; the bond: to *Si (a back bond); the atom's end groups: (OH); the atom's bonds to the solid: 3)", "what_changes": "the proton's relay", "here": "HF"}, {"series": "A molecule breaks one of a surface atom's bonds (the etchant: HF; the proton's relay: HF; the surface: Si(100)-(2×1), with one OH and one H on each dimer, and every OH on the same side of the row; the site: 1; the atom's end groups: (OH); the atom's bonds to the solid: 3; the kind of bond: one to the solid)", "what_changes": "the bond", "here": "to *Si (a back bond)"}, {"series": "A molecule breaks one of a surface atom's bonds (the etchant: HF; the proton's relay: HF; the atom's end groups: (OH); the atom's bonds to the solid: 3; the kind of bond: one to the solid)", "what_changes": "the surface and its site, and where an atom has unlike bonds the one that breaks", "here": "Si(100)-(2×1), with one OH and one H on each dimer, and every OH on the same side of the row; site 1; (*Si)₂(*SiH)Si(OH); bond to *Si (a back bond)"}], "method": {"slab": "The slab was cut from the bulk crystal, with 7 atomic layers and an H-capped back. The lowest 2 layers and their H are held. The best arrangements from annealing with the learned potential PET-MAD-S were at most 0.01 eV lower in DFT. For this record DFT relaxed all but the 32 held atoms of the slab's 84 (Si₅₆H₂₄O₄), in a periodic cell of 10.87 by 10.87 Å at 90° (1.18 nm²) that is 27.5 Å high.", "dft": "Plane-wave PAW DFT, with a cutoff of 570 eV (around which the plane waves fade out), a 2×2 mesh of k-points shifted from Γ by 0.5 and 0.5 of a step, Gaussian smearing of 0.01 eV and a dipole correction. Each gas is one molecule in a box, at the same cutoff. Structures were converged on r²SCAN+rVV10's own forces, to 0.03 eV/Å unless a doubt says otherwise, by our optimiser, in which a learned potential only chooses the next point. Each energy is then a single point with a search for lower electronic states, magnetic ones included. The values in HSE06-D3(BJ), rev-vdW-DF2, RPBE and ωB97M-V are such single points on r²SCAN+rVV10's structures, and not those methods' own minima or saddles. RPBE has no dispersion term, so can put a state that dispersion binds, as it does a large adsorbed molecule, far too high.", "search": "Paths were searched with the potential PET-MAD (PET-MAD-S 1.6, learned from r²SCAN without spin), with D3(BJ) added. From 2 choices of reacting atoms it relaxed 173 poses with the bonds half made, tried to climb from 23 of them to saddles, and drove the bonds from 16 other starts, and found 11 paths, repeats included. 7 of the lowest paths were then tried in DFT. The record gives one that runs downhill from the gas if there is one, and otherwise the lowest, preferring those without side reactions. Each saddle has a negative curvature in DFT, and was followed down on both sides. A lower path, or another reaction altogether, may exist. Any barrier between the gas and the path's start wasn't searched for in DFT. Beside those counts, a second search from 32 new starts, with another learned potential, offered DFT one further path. The lowest product was also sought by a second search, from new starts. Adsorbed forms were then sought again, by 236 relaxations on PET-MAD, this time also keeping those in which a proton passes to a base. DFT relaxed none of the new forms.", "clusters": "A value “on a cluster” is the slab's in ωB97M-V, plus the named method's less ωB97M-V's on H18F2OSi9, which is cut from each structure around the reacting atoms, with H on its 13 cut bonds. A gas is its own cluster. Those runs are the DFT code's, all-electron and scalar-relativistic, with the functionals in x2c-TZVPPall with added diffuse functions, and with no counterpoise correction. CCSD(T) is on restricted Hartree–Fock orbitals, with a frozen core and frozen natural orbitals, in x2c-TZVPPall, and MP2 adds the step to x2c-QZVPPall with diffuse functions, without extrapolating. Whatever the cluster leaves out, such as most of a molecule's binding by dispersion, stays the hybrid's. As a test of the cut, the change from r²SCAN+rVV10 to ωB97M-V in the barrier differs by 0.05 eV between cluster and slab, or 3% of that value.", "zero_point_terms": "They are harmonic, from the vibrations of 14 atoms at and around the reacting bonds, with all the others held.", "warnings": "The optimiser's points go through the program's interface for dynamics, which can warn of a trajectory's energy whenever the search jumps to an unrelated structure. A real change of electronic state at a given structure shows against its single point, and is then listed as a doubt."}, "known_errors": ["Where 17 saddles from the same search were set against experiments, mostly for small molecules on silicon and metals, r²SCAN+rVV10's energy from the gas was off by 0.38 eV on average (70% of their mean size), and too low in 16. Against seven measured activation energies of eliminations from silanes, halodisilanes and germanes in the gas, r²SCAN+rVV10 with zero-point terms was off by 0.18 eV on average (8%), and missed our mark on the changes between like reactions (0.28 eV off, or about 100% of their mean size). On those molecules ωB97M-V (7%) and CCSD(T) (5%) met our marks. The highest step of one atom's removal didn't predict the measured activation energies of eight whole etches of Si and SiO₂, and missed our mark. Three of those, all by halogens or their atoms, had a stage for which no path to a stable product was found, and the other five were off by 0.8 eV on average (about 80%).", "In a random 44 steps with a whole barrier, a harder search from another seed moved that by a mean 0.04 eV (3%), and lowered no highest saddle by over 0.05 eV, but in two it found only a barrier 0.3 or 0.5 eV (5 or 48%) higher. Of eight with a partial or stray path, it lowered one by 1.05 eV (75% of those barriers' mean). Of 11 with no barrier, it gave a saddle in one. ", "Energies are electronic ones, extrapolated to no smearing, with no zero-point, thermal or entropy terms and no spin–orbit coupling. They hold for this slab and coverage, and the slab's size wasn't varied for this case.", "A lower adsorbed form may still lie nearby. "], "reacting_bonds": {"mechanism_searched": "The reacting Si atom gains F, and the Si atom from which it parts gains H. The proton goes by way of a second HF, which takes it and gives up one of its own.", "site_and_mechanism": "by a relay", "bonds_to_form": ["Si49–F85", "F87–H86", "Si48–H88"], "bonds_to_break": ["F85–H86", "F87–H88", "Si49–Si48"]}, "outcome": "Two saddles were found on the path.", "values": [{"quantity": "barrier", "definition": "The energy of saddle 1 less that of the adsorbed complex. It's the path's largest rise from a minimum to a later saddle. The path itself starts 0.30 eV above the latter, and no barrier between those two was calculated. Each method takes its own largest such value, among the sound states that it calculated, so in HSE06-D3(BJ) it's from the adsorbed complex to saddle 2.", "eV": {"r²SCAN+rVV10": 1.62, "CCSD(T) on a cluster": 1.91, "HSE06-D3(BJ)": 1.85, "rev-vdW-DF2": 1.56, "RPBE": 1.72, "ωB97M-V": 1.79}, "agreement": "The slab's 4 methods with dispersion span 0.29 eV, or 18% of r²SCAN+rVV10's value.", "zero_point_term_to_add_eV": {"r²SCAN+rVV10": -0.18}}, {"quantity": "saddle's energy from the gas", "definition": "The energy of saddle 1 less that of the reactants apart. It's negative where the saddle lies below the gas's level. Each method takes its own largest such value, among the sound states that it calculated, so in HSE06-D3(BJ) it's from the reactants apart to saddle 2.", "eV": {"r²SCAN+rVV10": 0.13, "CCSD(T) on a cluster": 0.64, "HSE06-D3(BJ)": 0.48, "rev-vdW-DF2": 0.15, "RPBE": 0.96, "ωB97M-V": 0.47}, "agreement": "The slab's 4 methods with dispersion agree on the sign, and span 0.35 eV, or 269% of r²SCAN+rVV10's value. RPBE, without dispersion, has the same sign as r²SCAN+rVV10.", "zero_point_term_to_add_eV": {"r²SCAN+rVV10": 0.0}}, {"quantity": "reverse barrier", "definition": "The energy of saddle 1 less that of the path's end. It's the largest such rise on the way back from the path's end. Each method takes its own largest such value, among the sound states that it calculated, so in HSE06-D3(BJ) it's from the path's end to saddle 2.", "eV": {"r²SCAN+rVV10": 1.42, "CCSD(T) on a cluster": 1.79, "HSE06-D3(BJ)": 1.47, "rev-vdW-DF2": 1.26, "RPBE": 1.32, "ωB97M-V": 1.76}, "agreement": "The slab's 4 methods with dispersion span 0.50 eV, or 35% of r²SCAN+rVV10's value.", "zero_point_term_to_add_eV": {"r²SCAN+rVV10": -0.1}}, {"quantity": "adsorption energy", "definition": "The energy of the adsorbed complex less that of the reactants apart. It's negative where the gas binds, before it reacts. Only places near the reacting sites were searched.", "eV": {"r²SCAN+rVV10": -1.49, "CCSD(T) on a cluster": -1.27, "HSE06-D3(BJ)": -1.37, "rev-vdW-DF2": -1.41, "RPBE": -0.76, "ωB97M-V": -1.33}, "agreement": "The slab's 4 methods with dispersion agree on the sign, and span 0.16 eV, or 11% of r²SCAN+rVV10's value. RPBE, without dispersion, has the same sign as r²SCAN+rVV10.", "zero_point_term_to_add_eV": {"r²SCAN+rVV10": 0.18}}, {"quantity": "reaction energy", "definition": "The energy of the products apart less that of the reactants apart. It's negative where the step releases energy. The surface after was relaxed from this path's end, and may not be in its lowest form.", "eV": {"r²SCAN+rVV10": -0.99, "CCSD(T) on a cluster": -0.9, "HSE06-D3(BJ)": -0.75, "rev-vdW-DF2": -0.86, "RPBE": -0.38, "ωB97M-V": -1.01}, "agreement": "The slab's 4 methods with dispersion agree on the sign, and span 0.26 eV, or 26% of r²SCAN+rVV10's value. RPBE, without dispersion, has the same sign as r²SCAN+rVV10.", "zero_point_term_to_add_eV": {"r²SCAN+rVV10": 0.04}}, {"quantity": "reaction energy before anything leaves", "definition": "The energy of the path's end less that of the reactants apart.", "eV": {"r²SCAN+rVV10": -1.29, "CCSD(T) on a cluster": -1.15, "HSE06-D3(BJ)": -0.98, "rev-vdW-DF2": -1.11, "RPBE": -0.36, "ωB97M-V": -1.3}, "agreement": "The slab's 4 methods with dispersion agree on the sign, and span 0.32 eV, or 25% of r²SCAN+rVV10's value. RPBE, without dispersion, has the same sign as r²SCAN+rVV10.", "zero_point_term_to_add_eV": {"r²SCAN+rVV10": 0.1}}, {"quantity": "desorption energy of what leaves", "definition": "The energy of the products apart less that of the path's end. It includes the surface's relaxation afterwards, and no barrier to it was searched for.", "eV": {"r²SCAN+rVV10": 0.3, "CCSD(T) on a cluster": 0.25, "HSE06-D3(BJ)": 0.23, "rev-vdW-DF2": 0.25, "RPBE": -0.01, "ωB97M-V": 0.28}, "agreement": "The slab's 4 methods with dispersion agree on the sign, and span 0.07 eV, or 23% of r²SCAN+rVV10's value.", "zero_point_term_to_add_eV": {"r²SCAN+rVV10": -0.06}}], "rate_constants": {"about": "log₁₀ of rates in s⁻¹ over one saddle at one site, by harmonic transition-state theory. Each takes its method's energies, and r²SCAN+rVV10's quantum vibrations of the atoms that the zero-point terms cover, with those under 50 cm⁻¹ raised to that. The spread is that of the methods with dispersion. It isn't the whole error, since tunnelling, other paths, anharmonic motion and the other atoms' entropy are left out. None is given where a barrier is too low for the theory, or from a molecule that the method binds by under 3kT. They haven't been checked against measurements, and aren't rates of growth or etching.", "tables": [{"of": "From the adsorbed complex over saddle 1. The molecule can desorb instead, so this doesn't rank gases by how readily they react.", "rates": [{"celsius": 25, "log10_per_second": {"r²SCAN+rVV10": -11.6, "CCSD(T) on a cluster": -16.6, "HSE06-D3(BJ)": -15.3, "rev-vdW-DF2": -10.6, "RPBE": -13.3, "ωB97M-V": -14.6}, "spread_in_decades": 6.0}, {"celsius": 250, "log10_per_second": {"r²SCAN+rVV10": -0.9, "CCSD(T) on a cluster": -3.7, "HSE06-D3(BJ)": -2.9, "rev-vdW-DF2": -0.3, "RPBE": -1.8, "ωB97M-V": -2.6}, "spread_in_decades": 3.4}, {"celsius": 600, "log10_per_second": {"r²SCAN+rVV10": 5.0, "CCSD(T) on a cluster": 3.2, "HSE06-D3(BJ)": 3.7, "rev-vdW-DF2": 5.3, "RPBE": 4.4, "ωB97M-V": 3.9}, "spread_in_decades": 2.1}]}, {"of": "Backwards from the path's end over saddle 1. The molecule can desorb instead, so this doesn't rank gases by how readily they react.", "rates": [{"celsius": 25, "log10_per_second": {"r²SCAN+rVV10": -10.0, "CCSD(T) on a cluster": -16.3, "HSE06-D3(BJ)": -10.4, "rev-vdW-DF2": -7.3, "RPBE": null, "ωB97M-V": -15.8}, "spread_in_decades": 9.0}, {"celsius": 250, "log10_per_second": {"r²SCAN+rVV10": -0.3, "CCSD(T) on a cluster": -3.9, "HSE06-D3(BJ)": -0.6, "rev-vdW-DF2": 1.2, "RPBE": null, "ωB97M-V": -3.6}, "spread_in_decades": 5.1}, {"celsius": 600, "log10_per_second": {"r²SCAN+rVV10": 4.8, "CCSD(T) on a cluster": null, "HSE06-D3(BJ)": null, "rev-vdW-DF2": null, "RPBE": null, "ωB97M-V": null}}]}]}, "notes": ["Where two minima follow each other on the path, the saddle between them wasn't located. They can differ in conformation or in bonding.", "A separate search over sites and conformers found no product of this equation alone that lies more than 0.05 eV below this path's."], "states": {"about": "All of these are r²SCAN+rVV10's, unless a key names another method. An atom's number is its place in the cell, and a bonded neighbour is any atom within about 1.3 times the sum of the covalent radii, which at a saddle can be a mere contact. Energies count from the surface before the step, with any arriving gas far away. An imaginary wavenumber is from DFT's curvature along a direction that the optimiser's model gave, so its size is a lower limit. Stiff vibrations are the harmonic ones above 1300 cm⁻¹, of the atoms around the reacting bonds alone. Bader's charges are left out where their basins were doubtful, and on a slab with covalent bonds between like atoms, where their signs can mislead. Löwdin's are on another scale, and are too positive by the electrons that their orbitals miss, as their mean shows. A slab's gap and edges are those of the whole thin slab at its k-points, surface states and underside included, so they aren't the material's own. Those points omit Γ, so they can overstate even the slab's gap, and serve only to compare states. Where a molecule has no bound empty level, its LUMO is a state of its box. The dipole is the whole cell's, and is positive where its positive end is on top.", "in_order": [{"state": "the surface before the step", "is": "a minimum", "lengths_Å": {"Si49–Si48": 2.35}, "stiff_vibrations_per_cm": [2147, 3814], "bonded_neighbours_Å": {"Si48": "Si36 2.35, Si49 2.35, Si56 2.36, Si33 2.37", "Si49": "O73 1.67, Si48 2.35, Si41 2.36, Si52 2.42"}, "loewdin_charges_e": {"Si48": -0.06, "Si49": 0.62, "mean of all atoms": 0.04}, "gap_eV": {"r²SCAN+rVV10": 1.54, "HSE06-D3(BJ)": 1.99}, "band_edges_from_the_vacuum_eV": {"r²SCAN+rVV10": {"highest_filled": -4.92, "lowest_empty": -3.38}, "HSE06-D3(BJ)": {"highest_filled": -5.22, "lowest_empty": -3.23}}, "dipole_e_Å": 0.22}, {"state": "the first arriving gas", "is": "a molecule of HF", "lengths_Å": {"F85–H86": 0.92}, "stiff_vibrations_per_cm": [4095], "bonded_neighbours_Å": {"F85": "H86 0.92", "H86": "F85 0.92"}, "loewdin_charges_e": {"F85": -0.46, "H86": 0.53, "mean of all atoms": 0.04}, "homo_lumo_gap_eV": {"r²SCAN+rVV10": 9.73, "HSE06-D3(BJ)": 10.74}}, {"state": "the second arriving gas", "is": "a molecule of HF", "lengths_Å": {"F87–H88": 0.92}, "stiff_vibrations_per_cm": [4095], "bonded_neighbours_Å": {"F87": "H88 0.92", "H88": "F87 0.92"}, "loewdin_charges_e": {"F87": -0.46, "H88": 0.53, "mean of all atoms": 0.04}, "homo_lumo_gap_eV": {"r²SCAN+rVV10": 9.73, "HSE06-D3(BJ)": 10.74}}, {"state": "the adsorbed complex", "is": "a minimum off the path, the lowest that was found with the gas whole, which may lie at another site", "energy_eV": -1.49, "lengths_Å": {"F87–H86": 3.33, "F85–H86": 0.98, "F87–H88": 0.98, "H88–O75": 1.48, "H86–O73": 1.49}, "stiff_vibrations_per_cm": [2158, 2855, 2909, 3405], "bonded_neighbours_Å": {"O73": "H74 0.98, Si49 1.68", "O75": "H76 0.97, Si50 1.70", "F85": "H86 0.98", "H86": "F85 0.98", "F87": "H88 0.98", "H88": "F87 0.98"}, "loewdin_charges_e": {"O73": -0.71, "O75": -0.71, "F85": -0.48, "H86": 0.45, "F87": -0.47, "H88": 0.46, "mean of all atoms": 0.04}, "gap_eV": {"r²SCAN+rVV10": 1.54, "HSE06-D3(BJ)": 1.98}, "dipole_e_Å": -0.06}, {"state": "the path's start", "is": "a minimum", "energy_eV": -1.19, "lengths_Å": {"Si49–F85": 4.25, "F87–H86": 1.45, "Si48–H88": 4.02, "F85–H86": 0.97, "F87–H88": 1.0, "Si49–Si48": 2.37}}, {"state": "saddle 1", "is": "a saddle", "energy_eV": 0.13, "lengths_Å": {"Si49–F85": 4.13, "F87–H86": 1.39, "Si48–H88": 1.7, "F85–H86": 0.99, "F87–H88": 1.41, "Si49–Si48": 2.66}, "angles_deg": {"H86–F85–Si49": 41, "Si48–Si49–F85": 63, "F85–H86–F87": 175, "H88–F87–H86": 98, "F87–H88–Si48": 148, "Si49–Si48–H88": 43}, "imaginary_wavenumber_per_cm": 743, "stiff_vibrations_per_cm": [2175, 2758, 3780], "bonded_neighbours_Å": {"Si48": "H88 1.70, Si36 2.36, Si56 2.37, Si33 2.39, Si49 2.66", "Si49": "O73 1.64, H88 1.82, Si41 2.36, Si52 2.39, Si48 2.66", "F85": "H86 0.99", "H86": "F85 0.99", "F87": "none", "H88": "Si48 1.70, Si49 1.82"}, "loewdin_charges_e": {"Si48": 0.02, "Si49": 0.76, "F85": -0.49, "H86": 0.46, "F87": -0.53, "H88": 0.16, "mean of all atoms": 0.04}, "gap_eV": {"r²SCAN+rVV10": 1.58, "HSE06-D3(BJ)": 2.02}, "dipole_e_Å": -0.24}, {"state": "intermediate 1", "is": "a minimum", "energy_eV": -0.27, "lengths_Å": {"Si49–F85": 3.76, "F87–H86": 1.16, "Si48–H88": 1.59, "F85–H86": 1.12, "F87–H88": 2.42, "Si49–Si48": 3.13}, "other_bonds_since_the_reactants": "Si49–H88 formed"}, {"state": "intermediate 2", "is": "a minimum", "energy_eV": -0.22, "lengths_Å": {"Si49–F85": 3.79, "F87–H86": 1.09, "Si48–H88": 1.58, "F85–H86": 1.2, "F87–H88": 3.21, "Si49–Si48": 3.12}, "other_bonds_since_the_reactants": "Si49–H88 formed"}, {"state": "saddle 2", "is": "a saddle", "energy_eV": 0.11, "lengths_Å": {"Si49–F85": 2.54, "F87–H86": 1.01, "Si48–H88": 1.55, "F85–H86": 1.33, "F87–H88": 3.92, "Si49–Si48": 3.18}, "angles_deg": {"H86–F85–Si49": 92, "Si48–Si49–F85": 58, "F85–H86–F87": 167, "H88–F87–H86": 35, "F87–H88–Si48": 126, "Si49–Si48–H88": 9}, "imaginary_wavenumber_per_cm": 190, "stiff_vibrations_per_cm": [1986, 2178, 2397, 3365], "bonded_neighbours_Å": {"Si48": "H88 1.55, Si36 2.32, Si56 2.34, Si33 2.35", "Si49": "O73 1.61, H88 1.67, Si41 2.36, Si52 2.39", "F85": "none", "H86": "F87 1.01", "F87": "H86 1.01", "H88": "Si48 1.55, Si49 1.67"}, "loewdin_charges_e": {"Si48": 0.24, "Si49": 0.92, "F85": -0.59, "H86": 0.46, "F87": -0.5, "H88": -0.11, "mean of all atoms": 0.04}, "gap_eV": {"r²SCAN+rVV10": 1.52, "HSE06-D3(BJ)": 1.97}, "dipole_e_Å": -0.41}, {"state": "the path's end", "is": "a minimum", "energy_eV": -1.29, "lengths_Å": {"Si49–F85": 1.65, "F87–H86": 0.93, "Si48–H88": 1.49, "F85–H86": 1.8, "F87–H88": 3.64, "Si49–Si48": 3.65}, "stiff_vibrations_per_cm": [2157, 2179, 3570, 3848], "bonded_neighbours_Å": {"Si48": "H88 1.49, Si36 2.33, Si33 2.34, Si56 2.36", "Si49": "O73 1.64, F85 1.65, Si52 2.39, Si41 2.42", "F85": "Si49 1.65", "H86": "F87 0.93", "F87": "H86 0.93", "H88": "Si48 1.49"}, "loewdin_charges_e": {"Si48": 0.09, "Si49": 1.1, "F85": -0.48, "H86": 0.49, "F87": -0.46, "H88": -0.09, "mean of all atoms": 0.04}, "gap_eV": {"r²SCAN+rVV10": 1.68, "HSE06-D3(BJ)": 2.12}, "dipole_e_Å": 0.07}, {"state": "the surface after the step", "is": "a minimum", "lengths_Å": {"Si49–F85": 1.62, "Si48–H88": 1.48, "Si49–Si48": 3.64}, "stiff_vibrations_per_cm": [2153, 2184, 3587], "bonded_neighbours_Å": {"Si48": "H88 1.48, Si36 2.33, Si33 2.33, Si56 2.35", "Si49": "F85 1.62, O73 1.64, Si52 2.39, Si41 2.44", "F85": "Si49 1.62", "H88": "Si48 1.48"}, "loewdin_charges_e": {"Si48": 0.1, "Si49": 1.15, "F85": -0.49, "H88": -0.09, "mean of all atoms": 0.04}, "gap_eV": {"r²SCAN+rVV10": 1.68, "HSE06-D3(BJ)": 2.12}, "band_edges_from_the_vacuum_eV": {"r²SCAN+rVV10": {"highest_filled": -5.2, "lowest_empty": -3.52}, "HSE06-D3(BJ)": {"highest_filled": -5.51, "lowest_empty": -3.39}}, "dipole_e_Å": 0.05}, {"state": "the leaving gas", "is": "a molecule of HF", "lengths_Å": {"F87–H86": 0.92}, "stiff_vibrations_per_cm": [4094], "bonded_neighbours_Å": {"H86": "F87 0.92", "F87": "H86 0.92"}, "loewdin_charges_e": {"H86": 0.53, "F87": -0.46, "mean of all atoms": 0.04}, "homo_lumo_gap_eV": {"r²SCAN+rVV10": 9.73, "HSE06-D3(BJ)": 10.74}}]}, "structures": {"about": "Positions in Å of the reacting groups and the atoms that hold them, with the vacuum along +z. The minima and saddles are r²SCAN+rVV10's. The slab is periodic in its plane, so two bonded atoms may be printed a cell apart.", "the path's start": "Si33 0.00 5.43 12.52; Si36 2.71 2.74 12.29; Si41 4.17 6.71 13.58; Si48 1.42 4.02 13.83; Si49 3.30 4.98 14.90; Si52 4.95 3.22 14.93; Si56 0.49 2.16 14.99; O73 3.13 5.65 16.46; F85 -0.52 5.02 16.75; H86 0.18 5.37 17.32; F87 1.35 5.78 18.08; H88 2.10 5.71 17.42", "saddle 1": "Si33 -0.03 5.43 12.47; Si36 2.76 2.73 12.26; Si41 4.18 6.73 13.73; Si48 1.36 3.95 13.72; Si49 3.46 4.92 15.04; Si52 5.02 3.11 14.91; Si56 0.48 2.16 15.01; O73 3.27 5.12 16.66; F85 -0.23 5.15 16.89; H86 0.35 5.71 16.31; F87 1.21 6.39 15.45; H88 1.70 5.28 14.73", "saddle 2": "Si33 -0.04 5.47 12.44; Si36 2.75 2.67 12.17; Si41 4.20 6.79 13.79; Si48 1.29 3.87 13.52; Si49 3.64 5.07 15.31; Si52 5.03 3.15 14.98; Si56 0.49 2.23 14.99; O73 3.76 5.37 16.88; F85 1.19 5.32 15.95; H86 1.45 6.36 16.74; F87 1.86 7.10 17.29; H88 2.40 4.65 14.27", "the path's end": "Si33 -0.06 5.44 12.38; Si36 2.73 2.71 12.22; Si41 4.22 6.73 13.89; Si48 1.32 3.97 13.57; Si49 4.05 5.13 15.70; Si52 5.11 3.09 15.04; Si56 0.50 2.24 14.95; O73 5.05 5.60 16.89; F85 2.61 5.01 16.48; H86 2.21 6.74 16.78; F87 2.41 7.64 16.66; H88 2.24 4.91 14.26"}, "run_times": ["search for the step's paths with the learned potential PET-MAD and D3(BJ) (88 atoms): 5,822 s on 16 vCPUs (AMD EPYC).", "starts for a second search with the learned potential PET-MAD and D3(BJ) (88 atoms): 289 s on 8 vCPUs (AMD EPYC).", "searches for saddles and their ends with a learned potential, and not DFT (88 atoms): 123 s on one shared H100.", "single points on a second search's paths with the learned potential PET-MAD and D3(BJ) (88 atoms): 81 s on 4 vCPUs (AMD EPYC).", "r²SCAN+rVV10 relaxation, with the learned potential PET-MAD choosing the steps, 13 runs (84 to 88 atoms): 34 to 193 s each on 16 vCPUs (AMD EPYC, Intel Xeon, Intel Xeon 6975P-C, Intel Xeon Platinum 8488C).", "r²SCAN+rVV10 single point, with a search for lower electronic states, 19 runs (84 to 88 atoms): 53 to 149 s each on 16 vCPUs (AMD EPYC, Intel Xeon, Intel Xeon 6975P-C).", "r²SCAN+rVV10 relaxation of a molecule in the DFT code, with the learned potential PET-MAD choosing the steps, 2 runs (2 atoms): 11 to 20 s each on 8 vCPUs (AMD EPYC).", "r²SCAN+rVV10 single point of a molecule in the DFT code, with a search for lower electronic states, 2 runs (2 atoms): 17 to 25 s each on 8 vCPUs (AMD EPYC, Intel Xeon).", "r²SCAN+rVV10 search for saddles and their ends in the DFT code, with the learned potential PET-MAD choosing the steps (88 atoms): 1,157 s on 16 vCPUs (AMD EPYC).", "search for the lowest product with the learned potential PET-MAD and D3(BJ), 2 runs (86 to 88 atoms): 209 to 284 s each on 16 vCPUs (AMD EPYC).", "first guesses at the step's saddles with the learned potential PET-MAD and D3(BJ) (86 atoms): 248 s on 16 vCPUs (AMD EPYC).", "relaxations with a learned potential, and not DFT (86 atoms): 19 s on one shared H100.", "checks of the proposed structures with the learned potential PET-MAD and D3(BJ) (86 atoms): 14 s on 8 vCPUs (AMD EPYC).", "rev-vdW-DF2 single point of a molecule in the DFT code, with a search for lower electronic states, 2 runs (2 atoms): 9 to 19 s each on 8 vCPUs (AMD EPYC).", "RPBE single point of a molecule in the DFT code, with a search for lower electronic states, 2 runs (2 atoms): 6 to 12 s each on 8 vCPUs (AMD EPYC, Intel Xeon).", "HSE06-D3(BJ) single point of a molecule in the DFT code, with a search for lower electronic states, 2 runs (2 atoms): 12 to 22 s each on 8 vCPUs (AMD EPYC).", "ωB97M-V single point of a molecule in the DFT code, with a search for lower electronic states, 2 runs (2 atoms): 30 to 78 s each on 8 vCPUs (AMD EPYC, Intel Xeon).", "rev-vdW-DF2 single point, with a search for lower electronic states (84 atoms): 63 s on 16 vCPUs (Intel Xeon).", "RPBE single point, with a search for lower electronic states (84 atoms): 55 s on 16 vCPUs (Intel Xeon).", "HSE06-D3(BJ) single point, with a search for lower electronic states (84 atoms): 15 s on one H200.", "ωB97M-V single point, with a search for lower electronic states (84 atoms): 36 s on one H200.", "rev-vdW-DF2 single points on 5 structures in the DFT code, with a search for lower electronic states (88 atoms): 326 s on 16 vCPUs (Intel Xeon).", "RPBE single points on 5 structures in the DFT code, with a search for lower electronic states (88 atoms): 209 s on 16 vCPUs (AMD EPYC).", "HSE06-D3(BJ) single points on 5 structures in the DFT code, with a search for lower electronic states (88 atoms): 69 s on one H200.", "ωB97M-V single points on 5 structures in the DFT code, with a search for lower electronic states (88 atoms): 179 s on one H200.", "r²SCAN+rVV10 force constants by finite differences in the DFT code, 6 runs (84 to 88 atoms): 388 to 890 s each on 16 vCPUs (AMD EPYC).", "r²SCAN+rVV10 force constants by finite differences in the DFT code, 2 runs (2 atoms): 25 to 64 s each on 8 vCPUs (AMD EPYC, Intel Xeon).", "search for adsorbed complexes with the learned potential PET-MAD and D3(BJ), 2 runs (88 atoms): 448 to 722 s each on 16 vCPUs (AMD EPYC, Intel Xeon).", "single points of a molecule or a capped cluster in HSE06-D3(BJ), ωB97M-V, r²SCAN+rVV10, in a triple-zeta basis, in the DFT code, 8 runs (2 to 30 atoms): 3 to 49 s each on 8 vCPUs (AMD EPYC, Intel Xeon).", "CCSD(T) of a molecule or a capped cluster in a triple-zeta basis, with MP2 in a quadruple-zeta one, in the DFT code, 6 runs (26 to 30 atoms): 198 to 483 s each on 32 vCPUs (AMD EPYC, Intel Xeon).", "CCSD(T) of a molecule or a capped cluster in a triple-zeta basis, with MP2 in a quadruple-zeta one, in the DFT code, 2 runs (2 atoms): 4 to 5 s each on 8 vCPUs (AMD EPYC)."]}